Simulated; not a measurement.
{"formula": "Y2NiIr4P3", "space_group": "P-4m2", "property": "orbital make-up of the electronic states", "method": {"name": "r²SCAN, with Löwdin's projections of the states", "program": "our DFT code", "known_error": "In our tests on 61 crystals, our DFT code and VASP agreed within 0.05 eV on a centre and 1 point on a share nine times in ten, but another choice of orbitals often changes a share by 10 to 60% of itself, and typically moves a centre by 0.1 eV, or by 0.3 for an early metal's d and 0.7 for a metal's p."}, "notes": ["Our DFT code projects the states on free atoms' orbitals, made orthogonal by Löwdin's method, and our own script averages over energy, so counts and shares are approximate.", "A shell's centre is the mean energy of the middle 80% of its filled states, over all its element's atoms, and its marks are the means around their 10% and 90% points. Its count includes its share of the bonds, so a formally empty shell has one too.", "Energies are from the Fermi level, and states are counted down to −12 eV, or −17 for Y 4d and P 3p. A shell may have gaps between its marks, so its centre is a mean and needn't be a level. Weight in a distant band can pull a mark far out, and the centre too.", "Densities of states are of both spins, and are converged to about 5%, except beside narrow peaks and in dips. Those at the Fermi level are averaged over about 0.1 eV, so beside a steep edge they take in its tail.", "The rest of the states lies in shells that aren't named, such as most elements' outer s, or in no orbital, as between the atoms. Most metals' empty p shells aren't projected on, so their neighbours' counts and shares take in part of that weight.", "The d shell of Y is wide enough to take in part of the neighbours' states, so its weight in the filled states and at the Fermi level can be too high.", "These states are calculated without spin–orbit coupling, which would split Ir 5d."], "caution": "The crystal's structure or ground state is in some doubt; see the notes after the results.", "structure": {"cell": {"a": 4.041, "c": 9.731}, "sites": [["Y", "2g", 0, 0.5, 0.2432], ["Ni", "1a", 0, 0, 0], ["Ir", "1c", 0.5, 0.5, 0.5], ["Ir", "1d", 0, 0, 0.5], ["Ir", "2g", 0, 0.5, 0.8705], ["P", "1b", 0.5, 0.5, 0], ["P", "2g", 0, 0.5, 0.6391]], "relaxed_in": "r²SCAN", "starting_structure": "a calculated one from the Alexandria database"}, "values": {"filled_shells": {"Y 4d": {"electrons_per_atom": 2.2, "centre_eV": -3.3, "lower_mark_eV": -9.0, "upper_mark_eV": -0.6}, "Ni 3d": {"electrons_per_atom": 8.8, "centre_eV": -2.15, "lower_mark_eV": -4.3, "upper_mark_eV": -0.6}, "Ir 5d": {"electrons_per_atom": 7.9, "centre_eV": -3.88, "lower_mark_eV": -6.5, "upper_mark_eV": -1.5}, "P 3p": {"electrons_per_atom": 3.5, "centre_eV": -5.71, "lower_mark_eV": -7.8, "upper_mark_eV": -1.5}}, "states_at_the_fermi_level_per_eV_per_atom": 0.29, "mean_states_per_eV_per_atom_in_ranges_from_the_fermi_level": {"−1.5 to 0 eV": 0.64, "−0.3 to 0 eV": 0.36, "0 to 0.3 eV": 0.38, "0 to 1.5 eV": 0.49}, "shares_at_the_fermi_level_percent": {"Ir 5d": 36, "Ni 3d": 25, "Y 4d": 17, "P 3p": 11, "the rest": 10}, "states_at_the_fermi_level_per_eV_per_atom_of_its_element": {"Y 4d": 0.25, "Ni 3d": 0.73, "Ir 5d": 0.26, "P 3p": 0.11}}, "ground_state": {"method": "r²SCAN", "program": "our DFT code", "energy_above_hull_meV_per_atom": 39, "magnetic_order": "antiferromagnetic", "kind_of_order_is_decided_in_this_method": false}, "notes_on_the_results": {"notes": ["Within 1.5 eV of the Fermi level the density of states, per eV and atom and averaged over about 0.1 eV, is highest (1.03) at −1.35 eV. Within 1.5 eV of the Fermi level it is lowest (0.29) at the Fermi level.", "The remaining notes are on the crystal's structure and ground state.", "The magnetic order is undecided, since the lowest states are too close to rank with confidence. DFT often gives a metal weak moments that the real one lacks, so this one's may not be real.", "The moments vanish in a run with spin–orbit coupling, so the magnetic order that is given may exist only without it."]}, "run_times": {"this_property": ["Our DFT code, r²SCAN single point with density of states (20 atoms, 243 k-points, 1,024-point k-mesh for the density of states, spin-polarised): 98 s on 16 vCPUs (AMD EPYC)."]}}